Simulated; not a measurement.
{"formula": "MoF3", "space_group": "R-3c", "property": "altermagnetism and spin splitting", "method": {"name": "r²SCAN+U (U = 2.7 eV on Mo)", "program": "dft", "known_error": "Its classing of a given order agreed with a second analysis for all 137 antiferromagnets in our tests, and r²SCAN overstated the largest splitting by 40% in the one metal that we set against photoemission (Yang et al., arXiv:2405.12575)."}, "notes": ["In the calculated order, spins are opposed in all of the Mo–Mo pairs at 3.86 Å and in none at 5.19 Å. The real crystal's pattern can be another.", "A mean splitting is over a k-mesh with points where symmetry allows no splitting, which in our tests made it typically 5% too low, and can hide most of a small one.", "The search can miss an order that alternates from cell to cell, which would be no altermagnet. In our tests on 166 altermagnets that such a search had put below all other sorts of order, a missed one cut that lead by over 25% in a quarter of them, and lay below the altermagnet in two.", "The remaining notes are on the crystal's structure and ground state.", "The gap in r²SCAN+U may be too narrow, but a U on Mo or W can also open a gap in a crystal that is really a metal.", "r²SCAN+U can choose the wrong magnetic order, or give one to a crystal that really has none."], "structure": {"cell": {"a": 5.188, "c": 14.615}, "sites": [["Mo", "6b", 0, 0, 0], ["F", "18e", 0.3594, 0, 0.25]], "relaxed_in": "r²SCAN+U (U = 2.7 eV on Mo)", "starting_structure": "a measured one from the Crystallography Open Database"}, "values": {"is_altermagnet": true, "largest_spin_moment_within_a_sphere_μB": 1.75, "wave_type": "g", "mean_splitting_in_the_top_1_eV_of_filled_states_eV": 0.008, "mean_splitting_in_the_bottom_1_eV_of_empty_states_eV": 0.014, "largest_splitting_in_those_filled_states_eV": 0.041, "is_clearly_below_other_sorts_of_order": true, "best_other_order_less_best_altermagnet_meV_per_magnetic_atom": 3.4}, "measured": ["Measured: ordered moment 3 μB (distorted ReO3 type, for Mo)."], "ground_state": {"method": "r²SCAN+U", "program": "dft", "energy_above_hull_meV_per_atom": 0, "magnetic_order": "antiferromagnetic"}, "notes_on_the_results": {"notes": ["It is an altermagnet, of g-wave type. No translation or inversion takes one spin's atoms to the other's, but a twofold rotation does. So the two spins' bands are split, with a sign that changes across four surfaces through Γ. Of the orders that were searched, the best that isn't an altermagnet lies 3.4 meV per Mo higher. That compares the best order of each sort on the structure and k-points of the search's rougher runs, and so leaves out what each gains by relaxing.", "The splittings leave out spin–orbit coupling, and are between each band and the same band of the other spin at its k-point. The largest splitting found in the top 1 eV of the filled states is 0.041 eV, between −0.20 and −0.16 eV from the valence top, at a point near k = (0.25, 0.25, 1.29). Bands are paired in order of energy, which understates a splitting where they cross. Here k is in the reciprocal axes of the conventional cell."]}}